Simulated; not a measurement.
{"formula": "Sr3Mn2GaO9", "space_group": "P-3m1", "property": "relaxed structure and formation energy", "method": {"name": "r²SCAN+U (U = 1.7 eV on Mn)", "program": "dft", "known_error": "On oxides and halides with a U in our tests, it missed measured formation enthalpies by 0.03 eV per atom and volumes by 1% on average. Its competing phases and elements may have used any of our builds. Put on one zero, their energies agreed within 0.13 meV per atom in nine of ten, but about one magnetic run in fifty ended in another state."}, "notes": ["A learned potential took the relaxation's first steps, and DFT finished it. No distortion of lower symmetry was looked for, except any that an order of spins or orbitals brings, so the crystal may be unstable against one.", "The hull is built from a list of measured and predicted phases of these elements, in the same method. Most of those were relaxed by a learned potential and then loosely by DFT, which in a few left the potential's cell as it was.", "The energies of the metals with a U, and of O₂, F₂ and Cl₂, each have a shift that is fitted to measured formation enthalpies.", "The states at the Fermi level are averaged over about 0.1 eV.", "A label such as Sr1 counts that element's sites, in the structure's order.", "Our list of phases has no other structure of this formula, so none was compared.", "r²SCAN+U can choose the wrong magnetic order, or give one to a crystal that really has none."], "caution": "Some of these results are doubtful; see the notes after them.", "values": {"formation_energy_eV_per_atom": -2.463, "energy_above_hull_meV_per_atom": 51, "band_gap_eV": 0.0, "states_at_fermi_level_per_eV_per_atom": 0.21, "unenhanced_sommerfeld_coefficient_mJ_per_K2_per_mol_of_atoms": 0.5, "density_g_per_cm3": 5.75, "volume_Å3_per_atom": 11.29, "magnetic_order": "ferromagnetic", "kind_of_order_is_decided_in_this_method": false, "net_moment_μB_per_formula_unit": 7.0, "dimensions_of_bonding": 3, "is_polar": false, "nearest_neighbours_Å": {"Mn–O": 1.86, "Ga–O": 1.96, "Sr–O": 2.71}, "neighbours": {"Sr1": "12 O at 2.71 Å [SrO₁₂ cuboctahedron]", "Sr2": "12 O (9 at 2.71 and 3 at 2.73 Å) [SrO₁₂ cuboctahedron]", "Mn": "6 O (3 at 1.86 and 3 at 1.93 Å) [MnO₆ octahedron]", "Ga": "6 O at 1.96 Å [GaO₆ octahedron]", "O1": "2 Mn at 1.93 Å (180° apart) and 4 Sr at 2.71 Å", "O2": "1 Mn at 1.86 Å, 1 Ga at 1.96 Å (Mn–O–Ga 179°) and 4 Sr (3 at 2.71 and 1 at 2.73 Å)"}, "shortest_distances_of_other_pairs_Å": {"Sr–Mn": 3.31, "Sr–Ga": 3.32, "Mn–Ga": 3.83, "Sr–Sr": 3.83, "Mn–Mn": 3.86}, "lowest_mixture_of_other_formulas": [{"formula": "SrMnO3", "space_group": "C222_1", "share_of_atoms": 0.667, "formation_energy_eV_per_atom": -2.551, "structure_is_from": "the Materials Project"}, {"formula": "SrGa2O4", "space_group": "P2_1/c", "share_of_atoms": 0.233, "formation_energy_eV_per_atom": -2.545, "structure_is_from": "the Materials Project"}, {"formula": "SrO2", "space_group": "C2/c", "share_of_atoms": 0.1, "formation_energy_eV_per_atom": -2.196, "structure_is_from": "OQMD"}], "energy_above_that_mixture_meV_per_atom": 51}, "structure": {"cell": {"a": 5.424, "c": 6.65}, "sites": [["Sr", "1a", 0, 0, 0], ["Sr", "2d", "1/3", "2/3", 0.3326], ["Mn", "2d", "1/3", "2/3", 0.8304], ["Ga", "1b", 0, 0, 0.5], ["O", "3e", 0.5, 0, 0], ["O", "6i", 0.1698, 0.8302, 0.6715]], "relaxed_in": "r²SCAN+U (U = 1.7 eV on Mn)", "before_relaxation": {"source": "a calculated one from the Alexandria database", "space_group": "P-3m1", "cell": {"a": 5.503, "c": 6.75}, "sites": [["Sr", "1a", 0, 0, 0], ["Sr", "2d", "1/3", "2/3", 0.332], ["Mn", "2d", "1/3", "2/3", 0.8309], ["Ga", "1b", 0, 0, 0.5], ["O", "3e", 0.5, 0, 0], ["O", "6i", 0.1692, 0.8308, 0.671]]}}, "notes_on_the_results": {"notes": ["Through its 12 O, Sr1 shares faces with 6 Sr, 6 Mn and 2 Ga, and corners with 12 Sr. Through its 12 O, Sr2 shares faces with 6 Sr, 5 Mn and 3 Ga, and corners with 12 Sr. Through its 6 O, Mn shares faces with 8 Sr, and corners with 3 Mn (Mn–O–Mn 180°) and 3 Ga. Through its 6 O, Ga shares faces with 8 Sr, and corners with 6 Mn.", "The formation energy is relative to fcc Sr (ferromagnetic in r²SCAN, unlike the real metal; the moments lower that metal by about 8 meV per Sr atom), Mn's fitted energy, α-Ga and O₂'s fitted energy.", "The SrO₂ in the mixture lies 9 meV per atom below a measured form, which is in space group I4/mmm (COD 1010114).", "The magnetic order is undecided, since the lowest states are too close to rank with confidence.", "Occupations of the d shells' natural orbitals, out of 1 for each spin, with U = 1.7 eV on Mn: Mn, majority 0.99 × 3, 0.45 × 2 and minority 0.32 × 2, 0.16 × 3.", "The electrons with a U may settle in several states, and this is the lowest that a search found in this cell.", "Its Fermi level lies about 0.4 eV below a gap of about 0.4 eV, with 1 hole between them for every 15 atoms.", "The crystal comes out as a metal with its U, which suits insulators: a U favours moments, and an order of charges or orbitals that would open a gap can be missed."]}, "run_times": {"relaxation_and_ground_state": ["The learned potential PET-OMat, first guess at the structure, which DFT may not use (15 atoms): 11 s on 4 vCPUs (AMD EPYC).", "r²SCAN+U single point, 17 runs (15 atoms): from 11 s (36 k-points, spin-polarised, light settings) to 63 s (72 k-points, spin-polarised) on 4 vCPUs (Intel Xeon), summing to 8.6 min.", "r²SCAN+U single point, 13 runs (spin-polarised): from 9 s (30 atoms, 72 k-points, light settings) to 89 s (60 atoms, 96 k-points, light settings) on 16 vCPUs (Intel Xeon), summing to 6.1 min.", "r²SCAN+U search for the lowest filling of the orbitals, 2 runs (15 atoms, 18 k-points, spin-polarised, light settings): 17 to 31 s each on 4 vCPUs (Intel Xeon).", "r²SCAN+U relaxation, 2 runs (spin-polarised, 5 steps): 21 s (15 atoms, 288 k-points) and 27 s (30 atoms, 144 k-points) on 16 vCPUs (Intel Xeon).", "r²SCAN+U single point with band energies, 2 runs (15 atoms, 486 k-points, spin-polarised): 16 s (bands at 6 k-points) and 26 s (bands at 131 k-points) on 16 vCPUs (Intel Xeon).", "Together these used 2.7 vCPU-hours."]}}